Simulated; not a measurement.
{"series": "C54 TiSi2(001) | about 7.5 C atoms per nm² | another conductor", "what_changes": "that conductor, and with it the match of the lattices", "about": "These values are gathered from the members' own records, and the series may have further members that aren't given here. A pair of members is compared in the methods that have both. The methods disagree on it if two put it in opposite orders, each by more than any stated margin, and it's otherwise too close to tell if one is within that margin. Signs are counted likewise. A percentage is null where the mean size is within the margin. Agreement between methods doesn't show that they're right.", "quantities": [{"quantity": "the specific resistance at 300 K, in fΩ m²", "methods_and_checks": ["Landauer transmission at zero bias between perfect leads, by plane-wave DFT, with every method on one structure. The value is 1/G − (1/G₁ + 1/G₂)/2, where G₁ and G₂ are the ballistic conductances of the two leads alone. A join with foreign atoms is in the lowest form that was found with the conductors' faces free to rearrange, and not as a process would leave it. Leads of one conductor are aligned or twinned, so their clean join has no ordinary grain boundary and little or no resistance, whereas two conductors' has its own. Its values can differ twofold between nearly tied forms, or between repeats. This method missed its lab check. On sharp joins of 27 pairs of elemental metals, the main method differed from the resistances measured in cold, mostly sputtered multilayers by a factor of 1.8 on average, with 16 too high, and several off by over threefold. A magnet counted by a quarter of the sum of its two spins' resistances. Without the 4 pairs that mix most in those samples the mean factor was 1.6. Where two pairs' measurements differ by over 75%, it ordered them rightly 83% of the time. Through a layer of h-BN it was many orders of magnitude under the one measurement, whose transferred sheet may not have been in clean contact. We found no usable measurement for a conducting liner, a residue or a compound's join."], "members": [{"member": "C54 TiSi2(001)", "note": "It has 6.8 per nm². From the bottom up, the repeat's layers of atoms around the C are 6 Si + 3 Ti / 6 Si + 3 Ti / 3 C / 1 C / 6 Si + 3 Ti / 6 Si + 3 Ti, with 2.2, 0.9, 0.7, 0.9 and 2.2 Å between their mean heights. The plane there that the fewest bonds between the leads' atoms cross has 7% as many as in the lower crystal, counting a bond as fading from 2.62 to 2.93 Å. Other forms, in r²SCAN: 3.74 (0.00 J/m² higher) and 2.25 (0.04 J/m² higher).", "r²SCAN": 2.9, "PBEsol": 2.8, "LAK": 2.88}, {"member": "Mo(110)", "note": "It has 7.7 per nm². 4:11 cells of TiSi2:Mo, with their closest rows 13° apart and strains of up to 2.0%. From the bottom up, the repeat's layers of atoms around the C are 8 Si + 4 Ti / 10 Mo + 3 C / 3 C / 11 Mo / 11 Mo, with 2.2, 0.9, 1.5 and 2.2 Å between their mean heights. The plane there that the fewest bonds between the leads' atoms cross has 63% as many as in the lower crystal, counting a bond as fading from 2.8 to 3.12 Å. Other forms, in r²SCAN: 2.16 (0.01 J/m² higher) and 1.92 (0.02 J/m² higher).", "r²SCAN": 1.99, "PBEsol": 1.95, "LAK": 2.02}], "agreement": {"margin": 0.02, "all methods": {"on_each_member's_sign": {"agree": 2, "disagree": 0}, "on_each_pair's_order": {"agree": 1, "disagree": 0}}, "PBEsol against r²SCAN": {"on_each_member's_sign": {"agree": 2, "disagree": 0}, "on_each_pair's_order": {"agree": 1, "disagree": 0}, "mean_difference": -0.07, "mean_absolute_difference_as_percent_of_the_mean_size": 2.9, "mean_absolute_difference_in_changes_between_members_as_percent_of_their_mean_size": 6.6}, "LAK against r²SCAN": {"on_each_member's_sign": {"agree": 2, "disagree": 0}, "on_each_pair's_order": {"agree": 1, "disagree": 0}, "mean_difference": 0.005, "mean_absolute_difference_as_percent_of_the_mean_size": 1.0, "mean_absolute_difference_in_changes_between_members_as_percent_of_their_mean_size": 5.5}}}, {"quantity": "the least work of separation that was found, with the foreign atoms free to take either face, in J/m²", "methods_and_checks": ["Plane-wave DFT, at 0 K, with the other methods as single points. A join with foreign atoms is in the lowest form that was found with the conductors' faces free to rearrange, and not as a process would leave it. Leads of one conductor are aligned or twinned, so their clean join has no ordinary grain boundary and little or no resistance, whereas two conductors' has its own. Its values can differ twofold between nearly tied forms, or between repeats. The work of separation is the least that was found for a cut at the join, with the foreign atoms free to take any place on either face, so a fast crack may need more. The leads' atoms only relax after each such move, though that can rebuild a face. None comes from or goes to the bulk on parting, so the faces keep any vacancies of the join. Works of adhesion missed our lab check, on 12 similar pairs, nearly all with Cu. Clean cells at 0 K differed from the measurements, most of which were made hot, by 99% of their size on average (10 too high)."], "members": [{"member": "C54 TiSi2(001)", "note": "It has 6.8 per nm². From the bottom up, the repeat's layers of atoms around the C are 6 Si + 3 Ti / 6 Si + 3 Ti / 3 C / 1 C / 6 Si + 3 Ti / 6 Si + 3 Ti, with 2.2, 0.9, 0.7, 0.9 and 2.2 Å between their mean heights. The plane there that the fewest bonds between the leads' atoms cross has 7% as many as in the lower crystal, counting a bond as fading from 2.62 to 2.93 Å.", "r²SCAN": 2.08, "PBEsol": 2.46, "RPBE": 1.69}, {"member": "Mo(110)", "note": "It has 7.7 per nm². 4:11 cells of TiSi2:Mo, with their closest rows 13° apart and strains of up to 2.0%. From the bottom up, the repeat's layers of atoms around the C are 8 Si + 4 Ti / 10 Mo + 3 C / 3 C / 11 Mo / 11 Mo, with 2.2, 0.9, 1.5 and 2.2 Å between their mean heights. The plane there that the fewest bonds between the leads' atoms cross has 63% as many as in the lower crystal, counting a bond as fading from 2.8 to 3.12 Å. On parting, 5 Si + 1 Ti of the leads moved by over 1 Å (up to 1.6), and the work includes whatever that rebuilding gains.", "r²SCAN": 2.97, "PBEsol": 3.49, "RPBE": 2.59}], "agreement": {"margin": 0.05, "all methods": {"on_each_member's_sign": {"agree": 2, "disagree": 0}, "on_each_pair's_order": {"agree": 1, "disagree": 0}}, "PBEsol against r²SCAN": {"on_each_member's_sign": {"agree": 2, "disagree": 0}, "on_each_pair's_order": {"agree": 1, "disagree": 0}, "mean_difference": 0.45, "mean_absolute_difference_as_percent_of_the_mean_size": 17.8, "mean_absolute_difference_in_changes_between_members_as_percent_of_their_mean_size": 15.7}, "RPBE against r²SCAN": {"on_each_member's_sign": {"agree": 2, "disagree": 0}, "on_each_pair's_order": {"agree": 1, "disagree": 0}, "mean_difference": -0.385, "mean_absolute_difference_as_percent_of_the_mean_size": 15.2, "mean_absolute_difference_in_changes_between_members_as_percent_of_their_mean_size": 1.1}}}]}